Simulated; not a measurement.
{"property": "XPS core-level shifts at a defect", "host": "monoclinic HfO₂", "formula": "HfO2", "space_group": "P2_1/c", "defect": "S on a site of O next to Sc on a site of Hf", "symbol": "S_O–Sc_Hf(-1)", "charge": -1, "series": ["Core-level shifts of Sc in monoclinic HfO₂", "Core-level shifts of S in monoclinic HfO₂", "Core-level shifts of the host's atoms around a guest on a site of O next to Sc on a site of Hf in monoclinic HfO₂"], "method": "Every value is calculated by DFT, and not measured, in the plane-wave PAW program VASP 6.6.1. The cell has 144 sites, on a lattice from r²SCAN in our DFT code, with one mean-value k-point, a cutoff of 410 eV and the PAW files Hf_sv_GW, O, S_GW and Sc_sv. The start is the lowest state of this charge in an earlier search of many sites, shapes and spins, in r²SCAN and HSE06. Its relaxation is in the meta-GGA r²SCAN, as a closed shell. That state's bonds, charges and core levels are used to choose at most three atoms, within 5.5 Å of the defect. On that structure, r²SCAN, the screened hybrid HSE06 and the GGA PBEsol give each one's binding energy as the difference of two total energies (ΔSCF), without and with a whole core hole. Its electron leaves the cell, the valence electrons relax, and the atoms and the other core electrons are held. The hole has no spin, and there is no spin–orbit coupling. Such an energy holds a constant of the PAW file, so only its shift is given, from a reference in the same supercell. Our own code aligns each cell with the perfect one by its far atoms' core levels, and takes out the potential of a charged defect's images, as Kumagai and Oba's point charges (Phys. Rev. B 89, 195205) in the crystal's calculated static permittivity. Bader charges are from critic2, with the smooth valence density summed in the whole density's basins, so they can differ from all-electron ones. The warm-ups start from neutral atoms' density, which in a charged cell draws a harmless warning from VASP's mixer (BRMIX).", "definitions": "A positive shift is to a higher binding energy. It's that between two peaks of one sample, with one Fermi level, in the limit of few defects. A defect that moves the Fermi level also moves all the peaks together, which isn't counted. A charged defect's own potential is counted, with no screening by free carriers or by a nearby defect of the other sign. The initial-state part is from the Kohn–Sham core level in the ground state, and the screening part is the rest, which is negative where the electrons screen the hole better than at the reference. The final state is the one that an SCF with a closed shell reached, and there are no satellites, widths or intensities. Few atoms lie beside a dilute defect, so a shift doesn't show that its peak could be seen. A small v is a vacancy.", "lab_check": "This method missed its lab check, whose mark was a mean miss of 25%. On 36 shifts of a host's atom with one or two known bonds changed, r²SCAN's mean miss was 0.63 eV, or 56% of the measured shifts' mean size (59% in HSE06 and 52% in PBEsol). Of the 34 that were measured at 0.3 eV or more, it gave 33 the right sign and 1 almost no shift, but it gave the smaller shift of Si–H in silicon the wrong sign. All are lines of O, C, Si, Ge or As, so no metal's line was checked, and none was measured at a lone defect in a bulk crystal. They are of the same bond at a surface, at an interface or in a film, where its strain, screening and charge differ. Our shift was too large in 13 of the 14 where our defect was charged (mostly O–H), and too small in 15 of the 22 where it was neutral. On 6 shifts between two forms of a guest, mostly in heavily doped or implanted samples, r²SCAN's mean miss was 2.55 eV (89%), with every sign right. Most of that miss is from two shifts in SiO₂ between forms of opposite charge, which it made about 2.5 times too large.", "known_error": "In our tests in r²SCAN, a cell about twice as large moved 35 shifts at 16 charged defects by a mean 0.02 eV (1.5% of their mean size) and at most 0.08, and 12 shifts at 6 neutral ones by a mean 0.04 eV (6%) and at most 0.15, at a deep defect in silicon. A cutoff of 600 eV with harder PAW files for the light elements moved 20 shifts by a mean 0.01 eV (0.7%). Like atoms' core levels in the perfect cells differ by up to 0.04 eV, and mostly by under 0.01, so a shift of under 0.1 eV means little. Searching 61 defects again, with three times the random moves, found a lower state at 7 of their 183 stable charges (4%).", "notes": ["A list of an atom's neighbours stops at twelve or fourteen, and may skip mere contacts, so more atoms can lie within its range of lengths.", "In our tests on a few gas molecules, the frozen core of this PAW file for S made S 2p shifts about 6% larger than all-electron ΔSCF's in PySCF.", "In our tests on a few gas molecules, this PAW file for Hf, with its frozen core, made Hf 4f shifts from the HfO₂ molecule's line about 0.3 eV (19%) larger than all-electron ΔSCF's in PySCF."], "lines": [{"line": "Sc 2p", "atom": "Sc1", "which": "the defect's own Sc", "neighbours_in_r²SCAN": "6 O at 2.04 to 2.58 Å and 1 S at 2.35 Å", "Bader_charge_in_r²SCAN_e": 2.03, "against": "the line of Sc_Hf(-1) in the same crystal", "shift_eV": {"r²SCAN": -0.51, "HSE06": -0.55, "PBEsol": -0.48}, "agreement_between_methods": "The three methods agree on the sign. They span 0.07 eV, or 14% of their mean size.", "parts_in_r²SCAN_eV": {"initial_state": -0.31, "screening": -0.2}, "alignment_and_images_included_in_r²SCAN_eV": 0.08, "reference_sites_in_r²SCAN": [{"neighbours": "7 O at 2.06 to 2.32 Å", "Bader_charge_e": 2.11}]}, {"line": "S 2p", "atom": "S2", "which": "the defect's own S", "neighbours_in_r²SCAN": "1 Sc at 2.35 Å, 4 Hf at 2.37 to 3.15 Å and 8 O at 2.72 to 3.03 Å", "Bader_charge_in_r²SCAN_e": -1.13, "against": "the line of S_O(0) in the same crystal", "shift_eV": {"r²SCAN": -0.42, "HSE06": -0.44, "PBEsol": -0.4}, "agreement_between_methods": "The three methods agree on the sign. They span 0.04 eV, or 10% of their mean size.", "parts_in_r²SCAN_eV": {"initial_state": -0.39, "screening": -0.03}, "alignment_and_images_included_in_r²SCAN_eV": -0.25, "reference_sites_in_r²SCAN": [{"neighbours": "5 Hf at 2.37 to 3.18 Å and 8 O at 2.68 to 3.00 Å", "Bader_charge_e": -1.11}]}, {"line": "Hf 4f", "atom": "Hf8", "which": "the Hf whose bonds the defect changes most, or one of several such, which is on or near a site of its own, 2.4 Å from the nearest part of the defect", "neighbours_in_r²SCAN": "6 O at 2.10 to 2.20 Å and 1 S at 2.37 Å", "Bader_charge_in_r²SCAN_e": 2.54, "against": "the line of Hf in the perfect crystal", "shift_eV": {"r²SCAN": -0.45, "HSE06": -0.45, "PBEsol": -0.44}, "agreement_between_methods": "The three methods agree on the sign. They span 0.01 eV, or 2% of their mean size.", "parts_in_r²SCAN_eV": {"initial_state": -0.27, "screening": -0.18}, "alignment_and_images_included_in_r²SCAN_eV": -0.16, "reference_sites_in_r²SCAN": [{"neighbours": "7 O at 2.04 to 2.25 Å", "Bader_charge_e": 2.65}]}], "structure_in_r²SCAN": {"shape": "One Sc lies 0.35 Å from a 7-fold site of Hf, with 6 O at 2.04 to 2.58 Å and 1 S at 2.35 Å. One S lies 0.64 Å from a 3-fold site of O, with 1 Sc at 2.35 Å, 3 Hf at 2.37 to 3.06 Å and 8 O at 2.72 to 3.03 Å. Those two atoms are 2.35 Å apart. The site of O that holds S is of kind 2 of 2, which has 3 Hf at 2.04 to 2.14 Å in the perfect crystal.", "largest_force_eV_per_Å": 0.03, "triplet_above_the_closed_shell_at_this_structure_and_k_point_eV": 4.09, "nearest_and_most_shifted_atoms": {"columns": "atom, x, y and z (Å from the defect's middle), Bader charge (e), and initial-state shift (eV; Hf 4f, O 1s, S 2p and Sc 2p) from its own site in the perfect crystal, or for one of the defect's own atoms from its reference", "rows": ["Sc1 -0.512 -1.045 0.175 +2.03 -0.31", "S2 0.512 1.045 -0.175 -1.13 -0.39", "O3 1.339 -1.876 0.354 -1.29 -0.34", "O4 -1.584 -2.428 1.284 -1.34 -0.16", "O5 -1.102 -2.289 -1.389 -1.36 -0.31", "O6 -2.071 0.313 1.053 -1.35 -0.55", "O7 0.206 -0.366 2.212 -1.29 -0.53", "Hf8 2.703 1.931 -0.385 +2.54 -0.27", "Hf9 0.017 1.439 -2.615 +2.58 -0.16", "O10 -1.611 0.321 -1.716 -1.34 -0.56", "O11 1.511 3.564 0.221 -1.29 -0.30", "O12 -1.070 3.034 -1.438 -1.35 -0.27", "O13 1.814 2.460 -2.300 -1.30 -0.17", "O14 3.199 0.386 1.024 -1.35 -0.15", "O15 -1.464 2.878 1.207 -1.35 -0.27", "Hf16 -0.799 1.341 2.576 +2.64 -0.18", "Hf17 -2.188 -1.186 -3.005 +2.64 -0.29", "O18 -3.360 2.485 -2.306 -1.29 -0.30"]}, "references": {"S_O(0)": "One S lies 0.70 Å from a 3-fold site of O, with 4 Hf at 2.37 to 3.05 Å and 8 O at 2.68 to 3.00 Å. The site of O that holds S is of kind 2 of 2, which has 3 Hf at 2.04 to 2.14 Å in the perfect crystal.", "Sc_Hf(-1)": "One Sc lies on a 7-fold site of Hf, with 7 O at 2.06 to 2.32 Å."}, "primitive_cell_Å": ["5.1136 0.0000 -0.0068", "0.0000 5.1816 0.0000", "-0.8647 0.0000 5.2237"], "supercell_matrix": [[-1, 2, -1], [1, 2, 1], [2, -1, -1]], "nearest_image_Å": 12.4}, "run_times": ["r²SCAN relaxation in VASP, with core levels and a triplet's single point, 3 runs (144 atoms): 564 to 1,140 s each on 16 vCPUs (AMD EPYC, Intel Xeon).", "r²SCAN relaxation of the perfect cell in VASP, with core levels and Bader charges (144 atoms): 341 s on 16 vCPUs (AMD EPYC).", "r²SCAN single point in VASP, and its Bader charges in critic2, 4 runs (144 atoms): 252 to 370 s each on 16 vCPUs (AMD EPYC, Intel Xeon).", "r²SCAN single points without a core hole and with each, in VASP, from a semilocal warm-up, 5 runs (144 atoms): 305 to 1,669 s each on 16 vCPUs (AMD EPYC, Intel Xeon).", "HSE06 single point without a core hole, in VASP, from a semilocal warm-up, 4 runs (144 atoms): 1,096 to 1,769 s each on 16 vCPUs (AMD EPYC, Intel Xeon).", "HSE06 single point with a core hole, in VASP, from a semilocal warm-up, 8 runs (144 atoms): 1,254 to 1,966 s each on 16 vCPUs (AMD EPYC, Intel Xeon).", "PBEsol single points without a core hole and with each, in VASP, from a semilocal warm-up, 5 runs (144 atoms): 185 to 1,274 s each on 16 vCPUs (AMD EPYC, Intel Xeon).", "PBEsol single point without a core hole, in VASP, from a semilocal warm-up (144 atoms): 222 s on 16 vCPUs (AMD EPYC)."]}